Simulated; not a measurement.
{"formula": "Ca2YAgS4", "space_group": "P2/m", "property": "effective masses", "method": {"name": "r²SCAN without spin–orbit coupling or phonons, as the bare bands' conductivity masses, averaged over each edge's carriers at 300 K", "program": "The DFT code and BoltzTraP2 26.3.1", "known_error": "In our tests against HSE06 with spin–orbit coupling, r²SCAN's mean masses were 8% off for the electrons of 12 semiconductors and 13% off for the holes of nine, which were mostly too light."}, "notes": ["A carrier's mass is the harmonic mean over directions.", "The distance to the next band is the least at one k-point, among the states within 0.1 eV of the edge.", "Coordinates of k are in the reciprocal axes of the conventional cell.", "The remaining notes are on the crystal's structure and ground state.", "r²SCAN puts Cu's and Ag's filled d levels too high, so such a compound's gap is typically 0.6 to 1.1 eV too narrow, and can close."], "structure": {"cell": {"a": 6.87, "b": 4.003, "c": 6.863, "beta": 109.38}, "sites": [["Ag", "1a", 0, 0, 0], ["Ca", "1e", 0.5, 0.5, 0], ["Ca", "1g", 0.5, 0, 0.5], ["Y", "1f", 0, 0.5, 0.5], ["S", "2m", 0.2446, 0, 0.7402], ["S", "2n", 0.2463, 0.5, 0.2568]], "relaxed_in": "r²SCAN", "starting_structure": "a calculated one from the Alexandria database"}, "values": {"electron_mass_mₑ": 0.52, "electron_masses_by_direction_mₑ": {"along b": 0.33, "along [101]": 0.37, "along [10−1]": 12}, "electron_density_of_states_mass_mₑ": 1.0, "effective_density_of_conduction_states_at_300_K_per_cm3": 2.7e+19, "conduction_bottom_at": "Γ", "distance_to_the_next_conduction_band_eV": 1.77, "hole_mass_mₑ": 0.9, "hole_masses_by_direction_mₑ": {"along b": 0.51, "along [101]": 0.81, "along [10−1]": 7.1}, "hole_density_of_states_mass_mₑ": 1.4, "effective_density_of_valence_states_at_300_K_per_cm3": 4.1e+19, "valence_top_at": "zone-boundary point k = (0, 0, 0.5)", "distance_to_the_next_valence_band_eV": 0.18}, "ground_state": {"method": "r²SCAN", "program": "dft", "energy_above_hull_meV_per_atom": 47, "magnetic_order": "none"}, "run_times": {"this_property": ["r²SCAN single point with band energies (8 atoms, 54 k-points, bands at 91 k-points): 19 s on 4 vCPUs (AMD EPYC).", "r²SCAN single point with band energies, 4 runs (8 atoms, 54 k-points): from 8 s (bands at 261 k-points) to 10 s (bands at 320 k-points) on 16 vCPUs (AMD EPYC), summing to 37 s.", "BoltzTraP2, band interpolation and Boltzmann transport (8 atoms, 3 bands, 606 irreducible k-points): 9 s on 4 vCPUs (AMD EPYC).", "Together these used 12 vCPU-minutes."]}}